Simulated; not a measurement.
{"formula": "YTe3", "space_group": "Cmcm", "property": "phonon-limited electrical resistivity", "method": {"name": "Harmonic phonons and their coupling to the electrons by linear response in PBEsol, with spin–orbit coupling, and then the Boltzmann equation, whose result our own script scales to the converged plasma energy", "program": "dft", "known_error": "In our tests on 16 heavy metals it gave 0.6 to 1.3 times the measured resistivities, and typically 0.85 times."}, "notes": ["The mesh of phonons stands for a supercell 13 Å wide. The electrons' smearing of 0.4 eV, with which the phonons were calculated, can hide a weak charge-density wave. For the sums over the Fermi surface, the phonons and their coupling were interpolated onto a much denser mesh.", "The resistivity that is given without an axis is the inverse of the conductivity's mean over directions, the mean free path is a mean too, and the plasma energy a root mean square.", "In our tests on 19 superconductors, which were without spin–orbit coupling, λ in PBEsol missed the value inferred from experiment by a factor of 1.4 on average.", "It's in PBEsol since we don't run r²SCAN's linear response with spin–orbit coupling."], "caution": "Some of these results are doubtful; see the notes after them.", "structure": {"cell": {"a": 4.271, "b": 25.746, "c": 4.363}, "sites": [["Y", "4c", 0, 0.1702, 0.25], ["Te", "4c", 0, 0.2942, 0.25], ["Te", "4c", 0, 0.5726, 0.25], ["Te", "4c", 0, 0.9272, 0.25]], "relaxed_in": "r²SCAN+rVV10", "starting_structure": "a calculated one from the Materials Project"}, "values": {"resistivity_300K_microohm_cm": 18, "resistivity_by_axis_300K_microohm_cm": {"a": 12, "b": 2000, "c": 12}, "resistivity_rise_300K_percent_per_K": 0.35, "resistivity_77K_microohm_cm": 3.4, "resistivity_of_8nm_wire_along_best_of_three_axes_300K_microohm_cm": 29, "current_weighted_mean_free_path_300K_nm": 11, "drude_lifetime_300K_fs": 8.5, "electronic_thermal_conductivity_by_wiedemann_franz_300K_W_per_m_K": 41, "plasma_energy_eV": 5.7, "plasma_energy_by_axis_eV": {"a": 7.0, "b": 0.46, "c": 7.0}, "root_mean_square_fermi_speed_1e6_m_per_s": 1.2, "states_of_both_spins_at_fermi_level_per_eV_per_atom": 0.25, "electron_phonon_coupling_lambda": 0.35, "transport_electron_phonon_coupling": 0.5, "phonon_energy_below_which_half_of_the_transport_coupling_lies_meV": 13, "phonon_energy_below_which_half_of_the_resistivity_at_77K_lies_meV": 12}, "ground_state": {"method": "r²SCAN+rVV10", "program": "dft", "energy_above_hull_meV_per_atom": 0, "magnetic_order": "none"}, "notes_on_the_results": {"notes": ["A separate calculation in r²SCAN, without spin–orbit coupling, found an imaginary harmonic phonon, of 2.7i meV. So the crystal may distort, or its softest phonons may depend much on the method or the meshes, and these values may be well off.", "The values aren't for the structure given, but for the one to which it relaxes again in PBEsol without dispersion forces or spin–orbit coupling, where its volume is 2.6% smaller.", "In μΩ cm, the resistivity is 1207 times the transport coupling, λ_tr, over the square of the plasma energy in eV, times 0.98 for how fully 300 K excites the phonons, and times 0.97 for the rest: the current favours the states that scatter least, and the bands change within kT of the Fermi level. The rise with temperature and the value at 77 K are by Ziman's formula, which at 77 K lay 10 to 80% above the full Boltzmann equation in our tests.", "The wire is a square one along a, the best of three directions at right angles, whose walls scatter every electron diffusely. Wires in other directions may differ: in our two tests on cubic metals, they gave up to 7% more in NiAl, and about twice as much in ReO₃.", "The mean free path isn't scaled to the converged plasma energy, and its convergence with the mesh for the Fermi surface wasn't checked. With an eighth of the points on the mesh for the Fermi surface, the resistivity comes out within 1%, and changes by up to 2% along single directions, and the wire's differs by under 1%. The full mesh's density of states is within 3% of the converged one. The phonons' own mesh wasn't refined. The phonons were calculated directly at none of the wavevectors that would double the primitive cell, so an instability there could be missed."]}, "run_times": {"this_property": ["PBEsol single point (8 atoms, 60 k-points): 6 s on 4 vCPUs (AMD EPYC).", "PBEsol relaxation, 2 runs (8 atoms): 13 s (243 k-points, 7 steps) and 16 s (384 k-points, 6 steps) on 16 vCPUs (AMD EPYC).", "PBEsol+SOC DFPT electron–phonon coupling with its ground state, Boltzmann resistivity and Eliashberg equations (8 atoms, 243 k-points, 9-point q-mesh, 4,608-point fine k- and q-mesh): 2.0 h on 60 vCPUs (Intel Xeon).", "Together these used 117 vCPU-hours."]}}